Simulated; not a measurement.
{"material": "amorphous SiO₂/largely crystalline HfO₂ with an oxide layer of 50% Dy and 50% P", "family": "dipole layers between amorphous silica and largely crystalline hafnia", "design": {"dopant": "Dy", "codopant": "P", "share": 50}, "added_cations_1e14_per_cm2": {"Dy": 3.63, "P": 3.63}, "method": "Learned potentials made this structure. NEP89 quenched the two films, and PET-MAD relaxed them, and then, with every mass set to 25 u, melted the middle of the stack at 5000 K, held it at 3200 K for 4.5 ps, cooled it to 1400 K in 9 ps and then to 100 K, and relaxed it. r²SCAN in our DFT code at 500 eV (PAW, Γ point, dipole correction) then relaxed it for up to 12 steps, towards 0.12 eV/Å. Atoms tagged 0 stayed where the potentials put them, and those tagged 2 moved as one body. The undoped stacks' and crystalline oxides' values were calculated beforehand in our DFT code, with the same PAW files. A threshold shift is the vacuum step of a blank, which is the same stack with a layer of HfO₂, less this stack's. The learned potential is poor for open 4f shells, so it melted Y in place of Dy, and only the DFT relaxation tells the two apart. There Dy is trivalent, with its 4f electrons held in the core, so their levels are left out of the gap. In trials with P alone, no chain of bonds joined the silica to the hafnia in 3 of 16 cells. The shift of such a cell is that of two separate faces with the oxide between them, and not of a bonded gate stack.", "check_against_measurements": "This method missed its check: for six elements, differences between mean shifts were 0.32 V off, where 0.25 was allowed and predicting no change gives 0.44. That supports a large change's direction, and not its size. The other quantities are unchecked. Measured with Dy alone, in other stacks: about −0.25 V from a 1 nm cap, of which an unknown share reached the interface (Van Elshocht et al., Journal of Vacuum Science and Technology B 27, 209, 2009). No measured shift was compared for P.", "limits": "There is no silicon channel, gate metal or fixed charge, and the layer was put at the interface by hand. The potentials have no explicit long-range electrostatics. PET-MAD's energies favour large dipoles more than r²SCAN's do, so it probably exaggerates differences between layers. The slab's free faces can set its gap. The melt's height is fixed by an assumed volume for each oxide, which the added thickness mostly repeats.", "note": "This is one small glass. Its step scatters from glass to glass by 0.6 to 1.2 V, depending on the layer, so only the mean of many is a prediction. A state's shares are as our DFT code divides it among the atoms, and another division would give other shares.", "caution": "Some of these results are doubtful; see the notes after them.", "zero_of_the_shifts": "The blank only adds HfO₂ to HfO₂, which should shift nothing, yet its vacuum step lies 0.26 ± 0.05 V from that of the stack with no layer, for an unknown cause. So the zero of these shifts is unsure by about that much, and those from the blank were mostly more negative than the measured ones. This layer's mean shift is negative from the blank and positive from the stack with no layer, so the calculation doesn't show which way it moves a threshold.", "threshold_shift_of_all_cells_V": {"mean": -0.204, "standard_error": 0.08, "cells": 128, "mean_from_the_stack_with_no_layer": 0.061}, "r2SCAN": {"vacuum_step_hafnia_less_silica_eV": -2.908, "slab_gap_eV": 3.362, "highest_filled_state_shares": {"O": 0.96, "Si": 0.03, "Hf": 0.0, "Dy": 0.01, "P": 0.01}, "lowest_empty_state_shares": {"O": 0.39, "Si": 0.0, "Hf": 0.61, "Dy": 0.0, "P": 0.0}, "threshold_shift_V": 1.078, "largest_force_left_eV_per_angstrom": 0.115, "dopants": {"Dy": {"effective_coordination_number": 5.05, "oxygen_bond_angstrom": 2.242, "share_of_its_oxygens_on_Si": 0.14, "share_of_its_oxygens_on_Hf": 0.43}, "P": {"effective_coordination_number": 3.93, "oxygen_bond_angstrom": 1.539, "share_of_its_oxygens_on_Si": 0.0, "share_of_its_oxygens_on_Hf": 0.44}}, "Si_O_Si_bridges": 47, "oxygens_on_one_Si": 2, "O_O_bonds": 0}, "structure_from_the_learned_potentials": {"cell_angstrom": [10.5, 10.5, 30.0], "elements": "O O Si O O Si O O O O Si Si O Si O O Si Si Si O Si O O O Si Si O O O O Si Si O O O O Si O O O O O Si O Si Si O Si O O O O Si O O O O O O O O Si O Si Si Si O O Si O O O O O Hf O O O O O O Hf Hf Hf Hf O Hf Hf O O O O O O O Hf O Hf O O O O O O Hf O Hf Hf O O Hf O Hf O O O O O Hf Hf Hf O O Hf O O O Hf O O O Hf Hf O O Hf O O O O Hf Hf O O O Dy O Dy O O P Dy O O P O O P Dy O O O O O P O O O", "tags": "100111001101111001110010100101000110100000010100001100010110011111110101211221212111122111112222212112211222112221221111111122221112212212112222111111111111111111111111", "positions_angstrom": [[10.207, 5.349, 10.387], [4.109, 6.675, 7.498], [1.584, 4.051, 8.022], [9.366, 9.523, 12.193], [7.565, 5.894, 10.803], [0.914, 4.345, 10.852], [2.352, 7.379, 5.745], [8.678, 5.124, 7.639], [3.766, 2.138, 10.169], [8.625, 3.264, 9.667], [1.629, 8.667, 6.466], [9.001, 5.61, 11.464], [1.136, 8.334, 13.046], [1.852, 8.742, 9.69], [6.77, 10.018, 12.193], [1.655, 8.47, 8.092], [7.398, 9.168, 8.555], [3.97, 7.474, 11.629], [8.189, 10.307, 11.453], [1.523, 4.948, 12.207], [3.836, 0.393, 6.323], [2.869, 3.189, 7.554], [3.388, 6.598, 12.894], [0.127, 3.354, 7.857], [2.889, 4.99, 13.085], [7.943, 5.652, 6.275], [7.91, 9.407, 5.455], [0.478, 8.445, 10.48], [6.96, 10.434, 7.634], [3.0, 7.776, 10.368], [5.672, 6.67, 7.918], [6.789, 10.482, 6.014], [5.194, 10.15, 5.773], [2.375, 10.297, 9.839], [4.34, 8.979, 12.323], [5.534, 3.272, 6.68], [10.421, 8.283, 12.037], [0.074, 8.82, 5.978], [6.182, 8.06, 8.614], [6.534, 6.389, 6.587], [7.602, 4.289, 5.402], [2.514, 9.981, 6.071], [3.943, 3.288, 6.324], [4.979, 10.333, 10.201], [9.007, 8.393, 6.18], [5.247, 10.318, 11.807], [3.984, 0.674, 7.929], [2.973, 6.073, 6.492], [8.116, 2.613, 7.305], [3.692, 1.853, 5.57], [0.274, 2.854, 11.095], [1.913, 4.306, 9.598], [9.042, 3.619, 8.153], [3.614, 4.779, 5.67], [7.008, 1.477, 5.369], [5.147, 6.501, 11.122], [8.846, 6.849, 5.628], [1.155, 4.178, 18.798], [8.783, 4.117, 12.153], [8.65, 8.45, 7.779], [5.913, 5.393, 8.886], [3.734, 0.641, 9.51], [8.508, 1.408, 11.507], [9.14, 2.846, 11.158], [4.574, 2.768, 11.455], [6.089, 5.328, 10.491], [9.491, 6.925, 12.261], [5.79, 3.779, 10.95], [7.038, 2.917, 6.139], [7.955, 9.735, 9.947], [1.665, 5.462, 7.244], [4.93, 1.369, 12.289], [0.397, 6.021, 24.624], [5.96, 9.475, 17.403], [8.126, 6.72, 16.888], [8.037, 7.762, 22.616], [5.317, 0.766, 22.811], [9.085, 4.44, 19.076], [8.082, 2.51, 24.57], [8.989, 7.369, 18.745], [0.392, 2.521, 24.629], [5.062, 9.718, 19.192], [0.021, 5.893, 19.233], [5.193, 5.833, 19.252], [2.552, 4.198, 20.458], [0.39, 9.523, 24.631], [6.789, 4.261, 24.197], [8.076, 7.769, 20.528], [1.541, 9.419, 20.212], [1.755, 0.228, 14.563], [1.031, 1.093, 18.923], [3.969, 5.911, 20.968], [8.037, 4.259, 22.612], [8.081, 9.507, 24.576], [5.316, 4.266, 22.807], [1.539, 7.772, 24.202], [0.067, 0.769, 22.813], [2.709, 7.825, 20.49], [2.787, 7.778, 22.615], [3.753, 0.771, 18.894], [8.893, 0.833, 18.732], [8.037, 0.758, 22.617], [5.316, 7.77, 22.809], [8.877, 2.488, 20.823], [2.389, 0.862, 20.438], [0.064, 7.771, 22.815], [4.201, 2.517, 23.096], [6.788, 7.762, 24.2], [3.833, 4.315, 18.747], [3.811, 2.548, 20.871], [1.537, 0.771, 24.205], [8.086, 6.006, 24.57], [9.452, 2.516, 23.099], [6.116, 1.051, 19.862], [5.64, 2.515, 24.624], [2.833, 9.523, 24.575], [6.169, 3.925, 19.726], [3.972, 9.547, 20.983], [7.832, 4.453, 20.579], [5.028, 2.472, 18.836], [10.262, 2.598, 19.132], [1.937, 9.885, 16.861], [1.209, 7.542, 18.303], [7.925, 0.566, 20.469], [2.788, 4.269, 22.611], [2.838, 6.021, 24.566], [2.835, 2.524, 24.573], [9.454, 6.015, 23.098], [4.791, 8.836, 15.25], [6.148, 2.211, 17.341], [1.21, 2.635, 20.788], [9.45, 9.518, 23.102], [6.786, 0.761, 24.202], [9.207, 9.486, 20.948], [5.644, 6.015, 24.621], [4.205, 6.018, 23.093], [9.303, 6.05, 21.004], [0.066, 4.266, 22.813], [4.216, 7.752, 19.093], [1.5, 6.113, 20.555], [1.542, 4.269, 24.2], [4.2, 9.519, 23.1], [5.639, 9.514, 24.628], [2.787, 0.775, 22.618], [6.516, 6.237, 17.844], [7.941, 1.252, 16.547], [10.065, 8.107, 16.474], [2.675, 8.738, 14.455], [6.732, 6.24, 20.584], [10.478, 4.021, 14.928], [1.356, 0.559, 15.996], [0.193, 9.716, 18.301], [1.918, 7.131, 15.863], [2.814, 4.696, 14.634], [9.194, 3.714, 15.667], [0.138, 5.804, 17.058], [6.784, 9.206, 20.137], [0.764, 7.215, 16.807], [1.668, 4.059, 16.257], [3.76, 3.801, 12.377], [9.612, 3.042, 17.053], [7.13, 7.979, 15.765], [8.28, 2.711, 15.003], [1.921, 1.939, 16.39], [6.123, 9.179, 15.86], [8.383, 5.026, 15.916], [6.837, 10.381, 15.276], [10.329, 0.484, 16.333]]}, "structure_after_r2SCAN": {"cell_angstrom": [10.5, 10.5, 30.0], "elements": "O O Si O O Si O O O O Si Si O Si O O Si Si Si O Si O O O Si Si O O O O Si Si O O O O Si O O O O O Si O Si Si O Si O O O O Si O O O O O O O O Si O Si Si Si O O Si O O O O O Hf O O O O O O Hf Hf Hf Hf O Hf Hf O O O O O O O Hf O Hf O O O O O O Hf O Hf Hf O O Hf O Hf O O O O O Hf Hf Hf O O Hf O O O Hf O O O Hf Hf O O Hf O O O O Hf Hf O O O Dy O Dy O O P Dy O O P O O P Dy O O O O O P O O O", "tags": "100111001101111001110010100101000110100000010100001100010110011111110101211221212111122111112222212112211222112221221111111122221112212212112222111111111111111111111111", "positions_angstrom": [[10.159, 5.346, 10.368], [4.109, 6.675, 7.498], [1.584, 4.051, 8.022], [9.31, 9.523, 12.203], [7.506, 5.892, 10.834], [0.877, 4.358, 10.838], [2.352, 7.379, 5.745], [8.678, 5.124, 7.639], [3.714, 2.14, 10.174], [8.609, 3.259, 9.664], [1.629, 8.667, 6.466], [8.957, 5.605, 11.446], [1.087, 8.326, 12.96], [1.805, 8.764, 9.68], [6.721, 10.032, 12.192], [1.655, 8.47, 8.092], [7.398, 9.168, 8.555], [3.922, 7.49, 11.618], [8.143, 10.317, 11.454], [1.474, 4.991, 12.187], [3.836, 0.393, 6.323], [2.869, 3.189, 7.554], [3.352, 6.618, 12.894], [0.127, 3.354, 7.857], [2.834, 5.02, 13.066], [7.943, 5.652, 6.275], [7.91, 9.407, 5.455], [0.403, 8.474, 10.43], [6.96, 10.434, 7.634], [2.928, 7.793, 10.386], [5.672, 6.67, 7.918], [6.789, 10.482, 6.014], [5.194, 10.15, 5.773], [2.333, 10.314, 9.834], [4.283, 8.999, 12.325], [5.534, 3.272, 6.68], [10.351, 8.287, 11.975], [0.074, 8.82, 5.978], [6.182, 8.06, 8.614], [6.534, 6.389, 6.587], [7.602, 4.289, 5.402], [2.514, 9.981, 6.071], [3.943, 3.288, 6.324], [4.941, 10.342, 10.201], [9.007, 8.393, 6.18], [5.199, 10.336, 11.802], [3.984, 0.674, 7.929], [2.973, 6.073, 6.492], [8.116, 2.613, 7.305], [3.692, 1.853, 5.57], [0.252, 2.865, 11.108], [1.894, 4.316, 9.601], [9.042, 3.619, 8.153], [3.614, 4.779, 5.67], [7.008, 1.477, 5.369], [5.089, 6.519, 11.094], [8.846, 6.849, 5.628], [1.037, 4.309, 18.685], [8.752, 4.116, 12.146], [8.65, 8.45, 7.779], [5.913, 5.393, 8.886], [3.697, 0.647, 9.502], [8.479, 1.412, 11.512], [9.118, 2.845, 11.154], [4.511, 2.78, 11.457], [6.037, 5.335, 10.491], [9.442, 6.928, 12.232], [5.722, 3.793, 10.96], [7.038, 2.917, 6.139], [7.93, 9.736, 9.955], [1.665, 5.462, 7.244], [4.876, 1.382, 12.295], [0.264, 6.145, 24.52], [5.874, 9.61, 17.325], [8.042, 6.844, 16.775], [7.904, 7.886, 22.512], [5.183, 0.891, 22.707], [8.972, 4.566, 18.974], [7.948, 2.634, 24.466], [8.884, 7.516, 18.653], [0.258, 2.645, 24.526], [4.958, 9.847, 19.098], [-0.093, 6.023, 19.127], [5.094, 5.958, 19.15], [2.445, 4.325, 20.342], [0.256, 9.648, 24.527], [6.656, 4.386, 24.093], [7.953, 7.891, 20.419], [1.425, 9.531, 20.105], [1.531, 0.255, 14.448], [0.904, 1.202, 18.826], [3.857, 6.037, 20.868], [7.904, 4.384, 22.508], [7.948, 9.631, 24.472], [5.183, 4.391, 22.703], [1.406, 7.896, 24.098], [-0.067, 0.893, 22.71], [2.603, 7.947, 20.381], [2.654, 7.902, 22.511], [3.64, 0.898, 18.786], [8.766, 0.96, 18.629], [7.904, 0.883, 22.514], [5.183, 7.894, 22.705], [8.769, 2.611, 20.725], [2.273, 0.98, 20.32], [-0.069, 7.896, 22.711], [4.068, 2.642, 22.992], [6.654, 7.886, 24.096], [3.732, 4.432, 18.655], [3.69, 2.67, 20.781], [1.404, 0.896, 24.101], [7.953, 6.13, 24.466], [9.319, 2.64, 22.995], [5.981, 1.172, 19.817], [5.507, 2.639, 24.52], [2.699, 9.647, 24.471], [6.058, 4.055, 19.637], [3.849, 9.676, 20.882], [7.722, 4.577, 20.473], [4.931, 2.594, 18.747], [10.142, 2.715, 19.018], [1.743, 9.984, 16.77], [1.076, 7.653, 18.18], [7.807, 0.689, 20.362], [2.655, 4.394, 22.507], [2.704, 6.146, 24.462], [2.702, 2.649, 24.469], [9.321, 6.14, 22.994], [4.656, 8.933, 15.224], [6.079, 2.297, 17.292], [1.096, 2.767, 20.669], [9.317, 9.643, 22.998], [6.653, 0.886, 24.098], [9.088, 9.608, 20.848], [5.511, 6.14, 24.517], [4.071, 6.143, 22.989], [9.195, 6.178, 20.899], [-0.067, 4.391, 22.709], [4.115, 7.88, 19.004], [1.392, 6.243, 20.441], [1.409, 4.393, 24.096], [4.067, 9.643, 22.996], [5.506, 9.639, 24.524], [2.654, 0.9, 22.514], [6.453, 6.394, 17.797], [7.836, 1.337, 16.416], [9.916, 8.235, 16.361], [2.569, 8.818, 14.342], [6.617, 6.361, 20.499], [10.292, 4.187, 14.791], [1.153, 0.626, 15.87], [0.036, 9.82, 18.22], [1.756, 7.239, 15.743], [2.732, 4.751, 14.624], [9.032, 3.843, 15.55], [-0.047, 5.94, 16.946], [6.68, 9.336, 20.022], [0.613, 7.34, 16.688], [1.462, 4.137, 16.14], [3.689, 3.801, 12.392], [9.508, 3.177, 16.926], [7.005, 8.088, 15.686], [8.13, 2.822, 14.902], [1.702, 2.017, 16.228], [6.001, 9.287, 15.782], [8.192, 5.127, 15.824], [6.699, 10.478, 15.166], [10.132, 0.561, 16.235]]}, "notes_on_the_results": {"known_limit": "Where our DFT code holds a lanthanide's 4f shell in the core, it uses pslibrary's PAW files with an added f projector. That projector was set by agreement with VASP, so a repeat in VASP isn't wholly independent. "}, "run_times": ["melt and quench of 2 cells with the learned potential PET-MAD, 64 runs (168 atoms): 2,572 to 6,268 s each on 4 vCPUs (AMD EPYC, Intel Xeon).", "r²SCAN relaxation in our DFT code, 128 runs (168 atoms): 143 to 1,090 s each on 16 vCPUs (AMD EPYC, Intel Xeon).", "HSE06 single point in our DFT code, 4 runs (168 atoms): 658 to 1,428 s each on 16 vCPUs (AMD EPYC, Intel Xeon)."]}